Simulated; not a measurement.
{"material": "amorphous Hf₅₁Zr₂₉Y₁₂Ti₈ oxide", "nominal_atomic_percent": {"Hf": 17.35, "O": 65.99, "Ti": 2.72, "Y": 4.08, "Zr": 9.86}, "how_its_cells_were_made": "The learned potential PET-MAD-S 1.6 cooled 6 melts of about 101 atoms (starting temperature 4300 to 4500 K) at 95 to 99 K/ps, with its pressure corrected to DFT's, to 45% of their starting temperature, and then to 300 K in a few ps. VASP, in r²SCAN+rVV10 without spin, then relaxed each glass's atoms and volume at 0 K. Springs kept the hot anions from pairing. So fast a quench leaves more disorder than a real glass has, and the composition may really crystallise or unmix.", "cell": "Number 3 of 6. One cell's values scatter about the glass's.", "atoms_in_the_cell": {"Hf": 18, "O": 66, "Ti": 2, "Y": 4, "Zr": 10}, "structure": {"method": "A learned potential's quench, last relaxed in r²SCAN+rVV10 by our DFT code.", "cubic_cell_side_angstrom": 10.603, "positions_angstrom": {"Hf": [[4.43, 3.48, 9.59], [6.12, 9.95, 6.98], [9.77, 2.57, 9.97], [2.08, 2.74, 1.14], [1.91, 6.72, 4.01], [9.59, 7.88, 2.09], [10.25, 0.69, 2.29], [4.8, 2.91, 3.25], [1.4, 0.21, 8.92], [3.86, 1.46, 6.59], [1.77, 5.86, 9.56], [0.14, 5.24, 6.09], [4.11, 5.47, 1.47], [0.12, 7.98, 7.78], [4.28, 4.87, 6.18], [6.57, 9.29, 1.8], [7.13, 2.3, 1.01], [4.5, 0.06, 10.29]], "O": [[3.53, 1.88, 0.05], [4.77, 8.59, 7.91], [0.44, 3.96, 0.29], [9.54, 7.01, 6.29], [9.56, 6.13, 1.17], [4.38, 6.87, 5.58], [8.16, 3.9, 0.06], [3.58, 9.88, 1.61], [2.94, 4.13, 2.63], [4.3, 10.08, 5.96], [8.09, 0.13, 2.59], [10.14, 0.7, 4.32], [3.23, 6.46, 8.19], [10.24, 8.38, 3.99], [8.84, 4.7, 6.48], [1.46, 10.26, 2.9], [0.29, 5.34, 3.85], [8.28, 1.11, 10.17], [0.63, 5.53, 8.01], [2.7, 9.64, 9.96], [2.3, 4.99, 5.28], [6.83, 2.57, 3.04], [10.41, 9.47, 1.2], [5.81, 1.48, 7.02], [8.05, 0.26, 7.55], [5.28, 3.6, 1.37], [9.19, 2.35, 1.59], [5.35, 4.74, 4.25], [7.2, 6.66, 5.23], [5.27, 1.04, 4.1], [0.77, 1.25, 0.36], [5.15, 5.3, 10.11], [0.4, 1.86, 8.4], [9.11, 7.24, 8.75], [8.58, 2.76, 8.22], [2.2, 1.01, 5.28], [3.16, 1.74, 2.81], [8.01, 8.33, 0.72], [3.36, 0.85, 8.37], [1.73, 9.52, 7.24], [5.92, 0.56, 1.17], [5.29, 8.93, 3.35], [7.41, 8.39, 7.09], [0.7, 2.66, 2.75], [3.78, 3.5, 7.7], [8.24, 4.77, 3.02], [7.96, 2.09, 5.28], [1.38, 7.23, 6.04], [7.76, 8.04, 3.18], [6.71, 6.91, 9.11], [2.62, 8.74, 4.53], [3.21, 6.95, 0.34], [5.39, 8.76, 0.18], [5.92, 6.41, 1.88], [2.86, 4.35, 0.02], [6.03, 2.37, 9.76], [6.15, 10.45, 9.01], [1.15, 7.32, 2.19], [1.02, 7.62, 9.74], [3.67, 6.62, 3.09], [6.12, 4.96, 6.96], [3.86, 3.02, 5.2], [9.94, 9.56, 6.3], [0.39, 3.2, 5.74], [7.16, 10.02, 5.14], [10.33, 9.72, 8.89]], "Ti": [[7.21, 0.97, 4.09], [7.21, 1.61, 8.47]], "Y": [[7.48, 5.94, 0.35], [7.44, 4.21, 4.91], [8.21, 9.23, 9.29], [9.67, 1.52, 6.54]], "Zr": [[8.49, 8.4, 5.16], [1.86, 3.05, 4.4], [4.77, 7.29, 9.47], [9.9, 4.37, 2.19], [3.27, 8.26, 6.59], [1.88, 8.85, 1.07], [7.72, 6.33, 7.34], [3.63, 10.38, 3.55], [0.84, 9.85, 4.97], [5.68, 6.96, 3.85]]}}, "density": {"method": "The volume that VASP's r²SCAN+rVV10 gave after the learned potential's quench.", "known_error": "It was 4% from the measured density (root mean square) in 45 oxide glasses and dense films.", "g_per_cm3": 7.85}, "thermal_conductivity": {"method": "Calculated by the harmonic theory of Allen and Feldman, in r²SCAN+rVV10 without spin, by our plane-wave PAW DFT code. That relaxed the cell's atoms again at its volume, to 0.003 eV/Å, and found its force constants by perturbation theory, at 500 eV and Γ. They were interpolated to 4×4×4 wavevectors, with the long-ranged forces of the Born charges. A mode's diffusivity sums its couplings to the others by the heat flux, and we gave that sum's delta function a Gaussian's standard deviation of 1.2 meV, which is four spacings of the lower half of the modes. The modes have Bose–Einstein statistics, and the structure is frozen at every temperature. Anharmonicity, the long free paths of sound waves, any electrons' heat and a film's interfaces are left out.", "known_error": "It usually reads low, and it failed its check on films. For about 55 bulk oxide glasses at room temperature, it gave a median 0.8 of the measured value, and 0.65 to 1.1 for eight in ten. About a quarter of those were measured as diffusivities, which we multiplied by our own heat capacities. For 19 oxide and nitride films the median was 0.8 too, but that range was 0.5 to 1.6, and it predicted the changes between one laboratory's films no better than assuming none. In–Zn and In–Ga–Zn oxides read 0.45 to 0.75, and no oxide of Hf or Zr could be checked. Other temperatures are nearly unchecked, and the cold values can be much lower still, as Si₃N₄'s was at 100 K.", "at_300_k_w_per_m_k": 0.928, "along_x_y_and_z_at_300_k_w_per_m_k": [1.01, 0.873, 0.906], "by_temperature_w_per_m_k": {"100 K": 0.433, "150 K": 0.617, "200 K": 0.756, "250 K": 0.857, "300 K": 0.928, "400 K": 1.02, "500 K": 1.07, "600 K": 1.1}}, "dielectric_response": {"method": "Perturbation theory in r²SCAN+rVV10 by our DFT code, on a shifted 2×2×2 mesh, with the ions' part from the harmonic modes at Γ. One soft mode can dominate that part in a cell.", "known_error": "These weren't themselves checked against measurements. In 356 oxide cells both constants were a median 2% above those of a method in VASP, whose static constant erred by about 25% against measured oxides. That one was 1.6 to 1.8 times too high for five of nine films with much La or Zr, and only 0.4 to 0.6 of the four highest measured constants, those of Nb₂O₅, SrTa₂O₆, LaLuO₃ and a bismuth borate.", "electronic_dielectric_constant": 4.66, "static_dielectric_constant": 23.2, "mean_born_charges_e": {"Hf": 4.98, "O": -2.52, "Ti": 4.68, "Y": 4.05, "Zr": 5.08}}, "run_times": ["r²SCAN+rVV10 relaxation, perturbation theory with a field and Allen–Feldman sums in our DFT code (100 atoms): 637 s on 16 vCPUs (AMD EPYC)."]}